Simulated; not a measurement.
{"series": "On InF₃(01-12), AlL₃ hands one L to one In atom, and leaves with one of the surface's halogen atoms", "what_changes": "the ligand L", "about": "These values are gathered from the members' own records, and the series may have further members that aren't given here. A pair of members is compared in the methods that have both. The methods disagree on it if two put it in opposite orders, each by more than any stated margin, and it's otherwise too close to tell if one is within that margin. Signs are counted likewise. A percentage is null where the mean size is within the margin. Agreement between methods doesn't show that they're right.", "quantities": [{"quantity": "the largest rise on the whole way from the reactants to the products, any desorption included, in eV", "methods_and_checks": ["A model of a step in thermal atomic layer etching. Materials and reagents are varied systematically, so this pair needn't be a known or workable etch. A star marks what is bound to the surface. Each gas is the one written molecule, though some would condense or form dimers, as those of Al and Ga do strongly. Plane-wave PAW DFT on slabs in the DFT code, with no zero-point terms. A learned potential proposed the structures, r²SCAN+rVV10 converged them, and any other method is a single point on those. This sort missed our check against the temperatures at which chlorosilanes begin to exchange Cl for F on fluoride powders, which tests only an order. Over 14 cases, the path's highest point over the free reagent in r²SCAN+rVV10 put 16 of 22 like pairs (73%) in the measured order, where the mark was 75% and chance gives 50%. No other reagent or sort of surface was tested. Si(CH₃)₄, which doesn't react, lay above SiCl₄ on 5 of the 5 fluorides that have both values, where the mark was 5 of 6. No single step's measured barrier was found. RPBE has no dispersion term, so can put a state that dispersion binds, as it does a large adsorbed molecule, far too high. The methods' agreement is therefore also counted without it. A search with twice the effort and another seed led DFT to a highest saddle or a product over 0.1 eV lower in 8 of 28 repeated cases (by up to 1.19 eV), and to another sort of outcome in 3. On bare oxides alone, it found a lower one in 4 of 7. "], "members": [{"member": "Cl", "note": "F* + AlCl₃ → Cl* + AlFCl₂. Al goes to a bridging F that isn't bonded to that In atom. The Al–F bond is already made at the path's start, and its forming may have a barrier. In r²SCAN+rVV10 this path's own products lie 1.4 eV above the saddle. In r²SCAN+rVV10 another proposed path, which wasn't followed, has a saddle 0.3 eV lower. In r²SCAN+rVV10 it is the leaving molecule's desorption (with any later settling of the surface), after the exchange, from the most strongly bound state that a separate search found, into which no path was calculated. Along the path alone it's 1.98 eV. Its own record lists a doubt.", "r²SCAN+rVV10": 2.67, "HSE06-D3(BJ)": 2.5, "rev-vdW-DF2": 2.28, "RPBE": 1.25, "ωB97M-V": 2.55}, {"member": "C₂H₅", "note": "F* + Al(C₂H₅)₃ → C₂H₅* + AlF(C₂H₅)₂. Al goes to a bridging F that isn't bonded to that In atom. The path's last stretch only trades one F for another, and may not be needed. In r²SCAN+rVV10 this path's own products lie 1.2 eV above the saddle. Its path's highest saddle is another motion's. In r²SCAN+rVV10 it is the leaving molecule's desorption (with any later settling of the surface), after the exchange, from the most strongly bound state that a separate search found, into which no path was calculated. Along the path alone it's 1.76 eV. It runs up to products 0.2 eV above their lowest form. Its own record lists a doubt.", "r²SCAN+rVV10": 2.74, "HSE06-D3(BJ)": 2.57, "rev-vdW-DF2": 2.31, "RPBE": 1.15, "ωB97M-V": 2.6}], "agreement": {"margin": 0.03, "all methods but RPBE": {"on_each_member's_sign": {"agree": 2, "disagree": 0}, "on_each_pair's_order": {"agree": 0, "disagree": 0, "too_close_to_tell": 1}}, "all methods": {"on_each_member's_sign": {"agree": 2, "disagree": 0}, "on_each_pair's_order": {"agree": 0, "disagree": 1}}, "HSE06-D3(BJ) against r²SCAN+rVV10": {"on_each_member's_sign": {"agree": 2, "disagree": 0}, "on_each_pair's_order": {"agree": 1, "disagree": 0}, "mean_difference": -0.17, "mean_absolute_difference_as_percent_of_the_mean_size": 6.3, "mean_absolute_difference_in_changes_between_members_as_percent_of_their_mean_size": 0.0}, "rev-vdW-DF2 against r²SCAN+rVV10": {"on_each_member's_sign": {"agree": 2, "disagree": 0}, "on_each_pair's_order": {"agree": 0, "disagree": 0, "too_close_to_tell": 1}, "mean_difference": -0.41, "mean_absolute_difference_as_percent_of_the_mean_size": 15.2, "mean_absolute_difference_in_changes_between_members_as_percent_of_their_mean_size": 57.1}, "ωB97M-V against r²SCAN+rVV10": {"on_each_member's_sign": {"agree": 2, "disagree": 0}, "on_each_pair's_order": {"agree": 1, "disagree": 0}, "mean_difference": -0.13, "mean_absolute_difference_as_percent_of_the_mean_size": 4.8, "mean_absolute_difference_in_changes_between_members_as_percent_of_their_mean_size": 28.6}, "RPBE against r²SCAN+rVV10": {"on_each_member's_sign": {"agree": 2, "disagree": 0}, "on_each_pair's_order": {"agree": 0, "disagree": 1}, "mean_difference": -1.51, "mean_absolute_difference_as_percent_of_the_mean_size": 55.6, "mean_absolute_difference_in_changes_between_members_as_percent_of_their_mean_size": 242.9}}}, {"quantity": "the adsorption energy, in eV", "methods_and_checks": ["A model of a step in thermal atomic layer etching. Materials and reagents are varied systematically, so this pair needn't be a known or workable etch. A star marks what is bound to the surface. Each gas is the one written molecule, though some would condense or form dimers, as those of Al and Ga do strongly. Plane-wave PAW DFT on slabs in the DFT code, with no zero-point terms. A learned potential proposed the structures, r²SCAN+rVV10 converged them, and any other method is a single point on those. This sort missed our check against the temperatures at which chlorosilanes begin to exchange Cl for F on fluoride powders, which tests only an order. Over 14 cases, the path's highest point over the free reagent in r²SCAN+rVV10 put 16 of 22 like pairs (73%) in the measured order, where the mark was 75% and chance gives 50%. No other reagent or sort of surface was tested. Si(CH₃)₄, which doesn't react, lay above SiCl₄ on 5 of the 5 fluorides that have both values, where the mark was 5 of 6. No single step's measured barrier was found. RPBE has no dispersion term, so can put a state that dispersion binds, as it does a large adsorbed molecule, far too high. The methods' agreement is therefore also counted without it. A search with twice the effort and another seed led DFT to a highest saddle or a product over 0.1 eV lower in 8 of 28 repeated cases (by up to 1.19 eV), and to another sort of outcome in 3. On bare oxides alone, it found a lower one in 4 of 7. "], "members": [{"member": "Cl", "note": "F* + AlCl₃ → Cl* + AlFCl₂. The gas is bound as an adduct, by its Al to the surface's F. Its own record lists a doubt.", "r²SCAN+rVV10": -2.53, "HSE06-D3(BJ)": -2.42, "rev-vdW-DF2": -2.22, "RPBE": -1.11, "ωB97M-V": -2.42}, {"member": "C₂H₅", "note": "F* + Al(C₂H₅)₃ → C₂H₅* + AlF(C₂H₅)₂. The gas is bound as an adduct, by its Al to the surface's F. Its own record lists a doubt.", "r²SCAN+rVV10": -2.32, "HSE06-D3(BJ)": -2.29, "rev-vdW-DF2": -2.16, "RPBE": -0.95, "ωB97M-V": -2.25}], "agreement": {"margin": 0.03, "all methods but RPBE": {"on_each_member's_sign": {"agree": 2, "disagree": 0}, "on_each_pair's_order": {"agree": 1, "disagree": 0}}, "all methods": {"on_each_member's_sign": {"agree": 2, "disagree": 0}, "on_each_pair's_order": {"agree": 1, "disagree": 0}}, "HSE06-D3(BJ) against r²SCAN+rVV10": {"on_each_member's_sign": {"agree": 2, "disagree": 0}, "on_each_pair's_order": {"agree": 1, "disagree": 0}, "mean_difference": 0.07, "mean_absolute_difference_as_percent_of_the_mean_size": 2.9, "mean_absolute_difference_in_changes_between_members_as_percent_of_their_mean_size": 38.1}, "rev-vdW-DF2 against r²SCAN+rVV10": {"on_each_member's_sign": {"agree": 2, "disagree": 0}, "on_each_pair's_order": {"agree": 1, "disagree": 0}, "mean_difference": 0.235, "mean_absolute_difference_as_percent_of_the_mean_size": 9.7, "mean_absolute_difference_in_changes_between_members_as_percent_of_their_mean_size": 71.4}, "ωB97M-V against r²SCAN+rVV10": {"on_each_member's_sign": {"agree": 2, "disagree": 0}, "on_each_pair's_order": {"agree": 1, "disagree": 0}, "mean_difference": 0.09, "mean_absolute_difference_as_percent_of_the_mean_size": 3.7, "mean_absolute_difference_in_changes_between_members_as_percent_of_their_mean_size": 19.0}, "RPBE against r²SCAN+rVV10": {"on_each_member's_sign": {"agree": 2, "disagree": 0}, "on_each_pair's_order": {"agree": 1, "disagree": 0}, "mean_difference": 1.39, "mean_absolute_difference_as_percent_of_the_mean_size": 57.5, "mean_absolute_difference_in_changes_between_members_as_percent_of_their_mean_size": 23.8}}}, {"quantity": "the reaction energy, in eV", "methods_and_checks": ["A model of a step in thermal atomic layer etching. Materials and reagents are varied systematically, so this pair needn't be a known or workable etch. A star marks what is bound to the surface. Each gas is the one written molecule, though some would condense or form dimers, as those of Al and Ga do strongly. Plane-wave PAW DFT on slabs in the DFT code, with no zero-point terms. A learned potential proposed the structures, r²SCAN+rVV10 converged them, and any other method is a single point on those. This sort missed our check against the temperatures at which chlorosilanes begin to exchange Cl for F on fluoride powders, which tests only an order. Over 14 cases, the path's highest point over the free reagent in r²SCAN+rVV10 put 16 of 22 like pairs (73%) in the measured order, where the mark was 75% and chance gives 50%. No other reagent or sort of surface was tested. Si(CH₃)₄, which doesn't react, lay above SiCl₄ on 5 of the 5 fluorides that have both values, where the mark was 5 of 6. No single step's measured barrier was found. RPBE has no dispersion term, so can put a state that dispersion binds, as it does a large adsorbed molecule, far too high. The methods' agreement is therefore also counted without it. A search with twice the effort and another seed led DFT to a highest saddle or a product over 0.1 eV lower in 8 of 28 repeated cases (by up to 1.19 eV), and to another sort of outcome in 3. On bare oxides alone, it found a lower one in 4 of 7. "], "members": [{"member": "Cl", "note": "F* + AlCl₃ → Cl* + AlFCl₂. Its own record lists a doubt.", "r²SCAN+rVV10": -0.55, "HSE06-D3(BJ)": -0.6, "rev-vdW-DF2": -0.59, "RPBE": -0.43, "ωB97M-V": -0.56}, {"member": "C₂H₅", "note": "F* + Al(C₂H₅)₃ → C₂H₅* + AlF(C₂H₅)₂. The surface after is in the lowest form that was found with the ligand on that atom, and not the path's own. r²SCAN+rVV10 chose that product, and in RPBE the path's own is lower. Its own record lists a doubt.", "r²SCAN+rVV10": -0.73, "rev-vdW-DF2": -0.9, "RPBE": -0.55, "HSE06-D3(BJ)": -0.74, "ωB97M-V": -0.71}], "agreement": {"margin": 0.03, "all methods but RPBE": {"on_each_member's_sign": {"agree": 2, "disagree": 0}, "on_each_pair's_order": {"agree": 1, "disagree": 0}}, "all methods": {"on_each_member's_sign": {"agree": 2, "disagree": 0}, "on_each_pair's_order": {"agree": 1, "disagree": 0}}, "HSE06-D3(BJ) against r²SCAN+rVV10": {"on_each_member's_sign": {"agree": 2, "disagree": 0}, "on_each_pair's_order": {"agree": 1, "disagree": 0}, "mean_difference": -0.03, "mean_absolute_difference_as_percent_of_the_mean_size": 4.7, "mean_absolute_difference_in_changes_between_members_as_percent_of_their_mean_size": 22.2}, "rev-vdW-DF2 against r²SCAN+rVV10": {"on_each_member's_sign": {"agree": 2, "disagree": 0}, "on_each_pair's_order": {"agree": 1, "disagree": 0}, "mean_difference": -0.105, "mean_absolute_difference_as_percent_of_the_mean_size": 16.4, "mean_absolute_difference_in_changes_between_members_as_percent_of_their_mean_size": 72.2}, "ωB97M-V against r²SCAN+rVV10": {"on_each_member's_sign": {"agree": 2, "disagree": 0}, "on_each_pair's_order": {"agree": 1, "disagree": 0}, "mean_difference": 0.005, "mean_absolute_difference_as_percent_of_the_mean_size": 2.3, "mean_absolute_difference_in_changes_between_members_as_percent_of_their_mean_size": 16.7}, "RPBE against r²SCAN+rVV10": {"on_each_member's_sign": {"agree": 2, "disagree": 0}, "on_each_pair's_order": {"agree": 1, "disagree": 0}, "mean_difference": 0.15, "mean_absolute_difference_as_percent_of_the_mean_size": 23.4, "mean_absolute_difference_in_changes_between_members_as_percent_of_their_mean_size": 33.3}}}]}